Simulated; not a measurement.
{"formula": "CaYCuAg", "space_group": "F-43m", "property": "Bader charges", "method": {"name": "r²SCAN, with Bader's analysis of the density", "program": "our DFT code", "known_error": "In our tests on over 100 crystals, our DFT code's and VASP's mean charges of an element differed by 0.01 e in the median, and by about 0.3 e at most, in perchlorates, where our DFT code's match a calculation with all the electrons."}, "notes": ["A Bader charge is not an oxidation state: in a salt it's usually smaller, and in an alloy it also counts how the atoms share the space.", "Our own script averages the atoms' charges, and gives any maximum of the density on a bond between two like atoms of a non-metal or metalloid to those atoms.", "Electrons between the atoms, as in an electride, count as an atom's unless the density has a maximum there."], "values": {"mean_charges_e": {"Ca": 1.31, "Y": 1.53, "Cu": -1.33, "Ag": -1.51}, "mean_basin_volumes_Å3": {"Ca": 14.0, "Y": 17.9, "Cu": 27.4, "Ag": 31.2}}, "structure": {"cell": {"a": 7.13}, "sites": [["Ca", "4a", 0, 0, 0], ["Y", "4b", 0.5, 0.5, 0.5], ["Cu", "4c", 0.25, 0.25, 0.25], ["Ag", "4d", 0.75, 0.75, 0.75]], "relaxed_in": "r²SCAN", "starting_structure": "a calculated one from the Alexandria database"}, "ground_state": {"method": "r²SCAN", "program": "our DFT code", "energy_above_hull_meV_per_atom": 100, "magnetic_order": "none"}, "run_times": {"this_property": ["Our DFT code, r²SCAN single point with Bader charges (4 atoms, 13×13×13 k-mesh): 18 s on 4 vCPUs (AMD EPYC)."]}}